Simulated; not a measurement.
{"formula": "LaY2Pd4Ga2", "space_group": "C2/m", "property": "orbital make-up of the electronic states", "method": {"name": "r²SCAN, with Löwdin's projections of the states", "program": "our DFT code", "known_error": "In our tests on 61 crystals, our DFT code and VASP agreed within 0.05 eV on a centre and 1 point on a share nine times in ten, but another choice of orbitals often changes a share by 10 to 60% of itself, and typically moves a centre by 0.1 eV, or by 0.3 for an early metal's d and 0.7 for a metal's p."}, "notes": ["Our DFT code projects the states on free atoms' orbitals, made orthogonal by Löwdin's method, and our own script averages over energy, so counts and shares are approximate.", "A shell's centre is the mean energy of the middle 80% of its filled states, over all its element's atoms, and its marks are the means around their 10% and 90% points. Its count includes its share of the bonds, so a formally empty shell has one too.", "Energies are from the Fermi level, and states are counted down to −12 eV, or −17 for La 5d, Y 4d, Ga 4s and Ga 4p. A shell may have gaps between its marks, so its centre is a mean and needn't be a level. Weight in a distant band can pull a mark far out, and the centre too.", "Densities of states are of both spins, and are converged to about 5%, except beside narrow peaks and in dips. Those at the Fermi level are averaged over about 0.1 eV, so beside a steep edge they take in its tail.", "The rest of the states lies in shells that aren't named, such as most elements' outer s, or in no orbital, as between the atoms. Most metals' empty p shells aren't projected on, so their neighbours' counts and shares take in part of that weight.", "The d shells of La and Y are wide enough to take in part of the neighbours' states, so their weight in the filled states and at the Fermi level can be too high.", "The f shell of La is empty in the free atom, so its count is mixed in from other states, and its weight in the filled states and at the Fermi level depends much on the projection."], "structure": {"cell": {"a": 10.163, "b": 4.353, "c": 8.553, "beta": 97.46}, "sites": [["La", "2a", 0, 0, 0], ["Y", "4i", 0.3767, 0, 0.6122], ["Pd", "4i", 0.0886, 0, 0.6328], ["Pd", "4i", 0.2801, 0, 0.9095], ["Ga", "4i", 0.3155, 0, 0.2252]], "relaxed_in": "r²SCAN", "starting_structure": "a calculated one from the Open Quantum Materials Database"}, "values": {"filled_shells": {"La 5d": {"electrons_per_atom": 2.0, "centre_eV": -2.55, "lower_mark_eV": -5.8, "upper_mark_eV": -0.3}, "La 4f": {"electrons_per_atom": 0.2, "centre_eV": -2.18, "lower_mark_eV": -4.5, "upper_mark_eV": -0.2}, "Y 4d": {"electrons_per_atom": 1.9, "centre_eV": -2.39, "lower_mark_eV": -5.3, "upper_mark_eV": -0.3}, "Pd 4d": {"electrons_per_atom": 9.2, "centre_eV": -3.56, "lower_mark_eV": -4.7, "upper_mark_eV": -2.3}, "Ga 4s": {"electrons_per_atom": 1.2, "centre_eV": -6.8, "lower_mark_eV": -8.0, "upper_mark_eV": -2.1}, "Ga 4p": {"electrons_per_atom": 2.3, "centre_eV": -2.62, "lower_mark_eV": -5.0, "upper_mark_eV": -0.4}}, "states_at_the_fermi_level_per_eV_per_atom": 0.64, "mean_states_per_eV_per_atom_in_ranges_from_the_fermi_level": {"−1.5 to 0 eV": 0.48, "−0.3 to 0 eV": 0.56, "0 to 0.3 eV": 0.74, "0 to 1.5 eV": 0.76}, "shares_at_the_fermi_level_percent": {"Y 4d": 28, "Ga 4p": 24, "Pd 4d": 16, "La 5d": 15, "La 4f": 2, "Ga 4s": 1, "the rest": 13}, "states_at_the_fermi_level_per_eV_per_atom_of_its_element": {"La 5d": 0.87, "La 4f": 0.09, "Y 4d": 0.81, "Pd 4d": 0.24, "Ga 4s": 0.037, "Ga 4p": 0.7}}, "ground_state": {"method": "r²SCAN", "program": "our DFT code", "energy_above_hull_meV_per_atom": 48, "magnetic_order": "none"}, "notes_on_the_results": {"notes": ["Within 1.5 eV of the Fermi level the density of states, per eV and atom and averaged over about 0.1 eV, is highest (0.93) at +1.30 eV. Within 1.5 eV of the Fermi level it is lowest (0.39) at the lower end of that range."]}, "run_times": {"this_property": ["Our DFT code, r²SCAN single point with density of states (9 atoms, 405 k-points, 2,312-point k-mesh for the density of states): 53 s on 16 vCPUs (AMD EPYC)."]}}